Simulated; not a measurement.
{"material": "Rh(001) on Zr-ended CaZrO₃(010) (orthorhombic perovskite structure)", "family": "metal films on oxides and halides", "design": {"metal": "Rh(001)", "substrate": "CaZrO3(010):Zr"}, "interface": "Rh(001) on Zr-ended CaZrO₃(010) (orthorhombic perovskite structure)", "metal_structure": "fcc", "model": "A clean film on a clean face, at 0 K. It is strained to a common cell with at least six of its atoms to a layer, and never to a smaller one or a multiple of that, even where the two lattices match, so it usually meets the face at many different sites. The work of adhesion is the work to part them, or twice the metal's surface energy if that is less. The contact angle follows from it by the Young–Dupré equation.", "method": "r²SCAN+rVV10 with PAW at 450 eV, in the DFT code. The learned potential PET-MAD searched for the face's reconstruction and the film's placing, and DFT relaxed the lowest that it found, with the ceramic's lower half held and the film's outer layers rigid. There is no dipole correction. Each material's crystal and surface energy, and an insulator's band edges, were calculated once beforehand, and aren't among this design's timed runs.", "check_against_measurements": {"summary": "The work of adhesion was compared with published wetting, mostly read at second hand (Harding 1970, Ogino 1973, Li 1992, Gladkikh 2015, and others). Nearly all is of liquid drops, whose works were divided by 0.78, the median ratio of the liquids' measured tensions to the calculated surface energies. On 46 pairs, changes were 0.73 J/m² off, against 0.84 for predicting none, but changes of substrate alone were no better than predicting none, and Fe, Co and Ni on silica came out about 1 J/m² too low. So the least change is supported only for a change of metal. A single contact angle, fitted to all pairs, does better, at 0.60. Pairs that reacted in the laboratory were left out, though some are allowed here, such as Ti on MgO. The angle was not scored, and the height and the barrier are unchecked. Three pairs that were found later, on Y₂O₃ and BaTiO₃, were missed by 0.4 to 0.6 J/m², and leave those figures nearly as they are. Only 16 of the listed crystals were compared, so the rest are unchecked, as are films of Sb, Bi and compounds.", "properties": {"work of adhesion": {"bar": "missed, with an error in a change of 0.73 J/m² where at most 0.45 was allowed, and 73% of signs right where 80% were needed", "least_change_taken_as_resolved": "0.8 J/m²"}}, "failed": {"a work of adhesion's change between two substrates": "an error in a change of 0.68 J/m², against a bar of 0.45 and 0.60 for predicting no change"}}, "warnings": ["This face's ending names its highest atoms, or an ionic crystal's highest cation, which needn't make up its whole outer plane."], "work_of_adhesion_J_per_m2": 1.77, "work_to_part_J_per_m2": 1.77, "work_to_part_before_sides_relax_J_per_m2": 2.32, "work_to_part_by_PET_MAD_J_per_m2": 1.17, "given_back_as_sides_relax_J_per_m2": {"film": 0.14, "ceramic": 0.41}, "contact_angle_degrees": 115, "metal_surface_energy_J_per_m2": 3.08, "ceramic_surface_energy_mean_of_both_faces_J_per_m2": 1.48, "first_layer_above_highest_ceramic_atom_angstrom": 2.04, "first_layer_to_nearest_ceramic_atom": {"Rh–Ca": {"least_angstrom": 4.29, "mean_angstrom": 4.72, "film_atoms": 9, "film_atoms_near_the_least": 4, "near_means_within_angstrom": 0.35}, "Rh–O": {"least_angstrom": 2.08, "mean_angstrom": 2.64, "film_atoms": 9, "film_atoms_near_the_least": 4, "near_means_within_angstrom": 0.35}, "Rh–Zr": {"least_angstrom": 2.68, "mean_angstrom": 2.93, "film_atoms": 9, "film_atoms_near_the_least": 6, "near_means_within_angstrom": 0.35}}, "in_the_top_angstrom_of_a_cell_of_the_bare_face": "4 O and 2 Zr", "area_angstrom2": 64.1, "film_principal_strains": [0.0128, -0.0207], "angle_as_laid_between_film_shortest_in_plane_bond_and_face_shortest_repeat_degrees": 46.0, "k_mesh": [3, 3, 1], "electron_barrier_with_HSE06_edges_eV": 2.74, "ceramic_HSE06_gap_on_its_mesh_eV": 5.66, "barrier_range_over_the_middle_atoms_eV": 0.09, "barrier_definition": "The bulk's HSE06 conduction edge, lined up on the electrostatic potential at the slab's middle atoms, less the slab's r²SCAN+rVV10 Fermi level. The range is the span of those atoms' line-ups. That span is between single sites of a thin, relaxed slab, and isn't the mean's error. In 173 test designs the innermost atoms alone moved the mean by at most about 0.25 eV.", "bulk_HSE06_and_r2SCAN_edges_seconds_on_16_CPUs": 69, "crystals": ["CaZrO₃ is indexed in Pnma, with a = 5.755 Å, b = 7.991 Å, c = 5.565 Å, as DFT relaxed it. It started from the Crystallography Open Database's entry 1532747, which PET-MAD relaxed first."], "structure_relaxed_by_PET_MAD": {"cell_angstrom": [[5.565, 5.755, 0.0], [-5.565, 5.755, 0.0], [0.0, 0.0, 33.104]], "elements": ["Ca", "Ca", "Ca", "Ca", "O", "O", "O", "O", "O", "O", "O", "O", "Zr", "Zr", "Zr", "Zr", "O", "O", "O", "O", "Ca", "Ca", "Ca", "Ca", "O", "O", "O", "O", "O", "O", "O", "O", "Zr", "Zr", "Zr", "Zr", "O", "O", "O", "O", "Ca", "Ca", "Ca", "Ca", "O", "O", "O", "O", "O", "O", "O", "O", "Zr", "Zr", "Zr", "Zr", "O", "O", "O", "O", "Ca", "Ca", "Ca", "Ca", "O", "O", "O", "O", "O", "O", "O", "O", "Zr", "Zr", "Zr", "Zr", "O", "O", "O", "O", "Rh", "Rh", "Rh", "Rh", "Rh", "Rh", "Rh", "Rh", "Rh", "Rh", "Rh", "Rh", "Rh", "Rh", "Rh", "Rh", "Rh", "Rh", "Rh", "Rh", "Rh", "Rh", "Rh", "Rh", "Rh", "Rh", "Rh", "Rh", "Rh", "Rh", "Rh", "Rh", "Rh", "Rh", "Rh", "Rh"], "positions_angstrom": [[-2.648, 6.112, 5.663], [2.917, 6.112, 5.663], [-0.135, 3.235, 5.663], [-0.135, 8.99, 5.663], [-2.242, 8.337, 5.5], [-2.242, 2.582, 5.5], [5.023, 5.46, 5.5], [-0.542, 5.46, 5.5], [1.742, 4.65, 7.01], [-3.823, 4.65, 7.01], [1.04, 1.773, 7.01], [1.04, 7.528, 7.01], [2.763, 2.894, 7.43], [2.763, 8.65, 7.43], [-5.546, 5.772, 7.43], [0.019, 5.772, 7.43], [-1.744, 6.832, 7.862], [3.821, 6.832, 7.862], [-1.04, 9.709, 7.862], [-1.039, 3.954, 7.862], [2.85, 5.451, 9.476], [-2.714, 5.451, 9.476], [-0.068, 8.329, 9.476], [-0.068, 2.574, 9.476], [2.183, 3.121, 9.471], [2.183, 8.876, 9.471], [-4.966, 5.999, 9.471], [0.599, 5.999, 9.471], [-1.097, 9.783, 11.0], [-1.097, 4.028, 11.0], [-1.686, 6.906, 11.0], [3.879, 6.906, 11.0], [-5.562, 5.753, 11.458], [0.003, 5.753, 11.458], [2.779, 2.876, 11.458], [2.779, 8.631, 11.458], [1.096, 1.729, 11.929], [1.096, 7.484, 11.929], [1.687, 4.607, 11.929], [-3.878, 4.607, 11.929], [-2.848, 6.041, 13.478], [2.705, 6.055, 13.489], [0.066, 3.174, 13.488], [0.078, 8.926, 13.48], [-2.178, 8.378, 13.467], [-2.191, 2.64, 13.471], [4.958, 5.503, 13.466], [-0.586, 5.512, 13.475], [1.691, 4.59, 15.031], [-3.888, 4.593, 15.007], [1.102, 1.708, 15.013], [1.099, 7.475, 15.021], [2.792, 2.865, 15.463], [-2.78, 2.883, 15.479], [-0.012, -0.004, 15.466], [0.002, 5.753, 15.486], [-1.689, 6.882, 15.918], [3.856, 6.885, 15.894], [-1.089, 9.762, 15.917], [-1.076, 4.004, 15.9], [2.866, 5.444, 17.49], [-2.729, 5.486, 17.513], [-0.079, 8.352, 17.509], [-0.068, 2.577, 17.502], [2.19, 3.064, 17.485], [2.167, 8.919, 17.499], [-5.003, 5.973, 17.488], [0.633, 6.008, 17.501], [-1.207, 9.879, 18.928], [-1.163, 4.167, 18.85], [-1.579, 7.012, 18.9], [3.922, 7.022, 18.852], [-5.612, 5.731, 19.469], [-0.018, 5.721, 19.471], [2.774, 2.814, 19.461], [2.853, 8.623, 19.447], [0.871, 1.889, 19.768], [1.14, 7.542, 19.867], [1.718, 4.604, 19.855], [-3.781, 4.826, 19.829], [0.122, 13.448, 21.687], [1.932, 11.329, 21.776], [-1.832, 15.258, 21.986], [-1.834, 11.578, 21.928], [-0.122, 9.585, 21.968], [-3.861, 13.371, 21.864], [1.806, 15.514, 21.851], [3.639, 13.418, 22.008], [-0.132, 17.261, 22.141], [-0.015, 15.308, 23.825], [1.788, 13.419, 23.76], [3.587, 11.478, 23.851], [-1.864, 13.409, 23.745], [-0.024, 11.509, 23.751], [1.8, 9.543, 23.772], [-3.746, 11.546, 23.843], [-1.934, 9.614, 23.782], [-0.073, 7.683, 23.868], [-0.056, 13.422, 25.71], [1.798, 11.504, 25.71], [-1.911, 15.341, 25.71], [-1.911, 11.504, 25.71], [-0.056, 9.586, 25.71], [-3.766, 13.422, 25.71], [1.798, 15.341, 25.71], [3.653, 13.422, 25.71], [-0.056, 17.259, 25.71], [-0.056, 15.341, 27.604], [1.798, 13.422, 27.604], [3.653, 11.504, 27.604], [-1.911, 13.422, 27.604], [-0.056, 11.504, 27.604], [1.798, 9.586, 27.604], [-3.766, 11.504, 27.604], [-1.911, 9.586, 27.604], [-0.056, 7.667, 27.604]]}, "structure_relaxed_by_DFT": {"cell_angstrom": [[5.565, 5.755, 0.0], [-5.565, 5.755, 0.0], [0.0, 0.0, 33.104]], "elements": ["Ca", "Ca", "Ca", "Ca", "O", "O", "O", "O", "O", "O", "O", "O", "Zr", "Zr", "Zr", "Zr", "O", "O", "O", "O", "Ca", "Ca", "Ca", "Ca", "O", "O", "O", "O", "O", "O", "O", "O", "Zr", "Zr", "Zr", "Zr", "O", "O", "O", "O", "Ca", "Ca", "Ca", "Ca", "O", "O", "O", "O", "O", "O", "O", "O", "Zr", "Zr", "Zr", "Zr", "O", "O", "O", "O", "Ca", "Ca", "Ca", "Ca", "O", "O", "O", "O", "O", "O", "O", "O", "Zr", "Zr", "Zr", "Zr", "O", "O", "O", "O", "Rh", "Rh", "Rh", "Rh", "Rh", "Rh", "Rh", "Rh", "Rh", "Rh", "Rh", "Rh", "Rh", "Rh", "Rh", "Rh", "Rh", "Rh", "Rh", "Rh", "Rh", "Rh", "Rh", "Rh", "Rh", "Rh", "Rh", "Rh", "Rh", "Rh", "Rh", "Rh", "Rh", "Rh", "Rh", "Rh"], "positions_angstrom": [[-2.648, 6.112, 5.663], [2.917, 6.112, 5.663], [-0.135, 3.235, 5.663], [-0.135, 8.99, 5.663], [-2.242, 8.337, 5.5], [-2.242, 2.582, 5.5], [5.023, 5.46, 5.5], [-0.542, 5.46, 5.5], [1.742, 4.65, 7.01], [-3.823, 4.65, 7.01], [1.04, 1.773, 7.01], [1.04, 7.528, 7.01], [2.763, 2.894, 7.43], [2.763, 8.65, 7.43], [-5.546, 5.772, 7.43], [0.019, 5.772, 7.43], [-1.744, 6.832, 7.862], [3.821, 6.832, 7.862], [-1.04, 9.709, 7.862], [-1.039, 3.954, 7.862], [2.85, 5.451, 9.476], [-2.714, 5.451, 9.476], [-0.068, 8.329, 9.476], [-0.068, 2.574, 9.476], [2.183, 3.121, 9.471], [2.183, 8.876, 9.471], [-4.966, 5.999, 9.471], [0.599, 5.999, 9.471], [-1.097, 9.783, 11.0], [-1.097, 4.028, 11.0], [-1.686, 6.906, 11.0], [3.879, 6.906, 11.0], [-5.562, 5.753, 11.458], [0.003, 5.753, 11.458], [2.779, 2.876, 11.458], [2.779, 8.631, 11.458], [1.096, 1.729, 11.929], [1.096, 7.484, 11.929], [1.687, 4.607, 11.929], [-3.878, 4.607, 11.929], [-2.851, 6.046, 13.459], [2.7, 6.064, 13.47], [0.071, 3.18, 13.47], [0.083, 8.932, 13.46], [-2.172, 8.383, 13.467], [-2.186, 2.65, 13.47], [4.952, 5.51, 13.466], [-0.59, 5.52, 13.474], [1.694, 4.605, 15.02], [-3.887, 4.61, 14.996], [1.098, 1.724, 15.008], [1.097, 7.489, 15.01], [2.793, 2.874, 15.441], [-2.782, 2.892, 15.459], [-0.011, 0.004, 15.447], [0.002, 5.762, 15.466], [-1.677, 6.905, 15.922], [3.867, 6.908, 15.897], [-1.103, 9.784, 15.923], [-1.09, 4.027, 15.901], [2.881, 5.444, 17.455], [-2.716, 5.494, 17.482], [-0.086, 8.356, 17.488], [-0.084, 2.579, 17.468], [2.167, 3.071, 17.466], [2.149, 8.935, 17.478], [-4.99, 5.98, 17.476], [0.656, 6.01, 17.484], [-1.208, 9.875, 18.915], [-1.162, 4.173, 18.839], [-1.576, 7.011, 18.89], [3.918, 7.026, 18.836], [-5.621, 5.739, 19.427], [0.01, 5.73, 19.426], [2.759, 2.805, 19.406], [2.839, 8.645, 19.396], [0.882, 1.873, 19.778], [1.135, 7.556, 19.836], [1.727, 4.6, 19.856], [-3.806, 4.811, 19.831], [0.032, 13.438, 21.704], [1.902, 11.374, 21.765], [-1.869, 15.273, 21.975], [-1.864, 11.531, 21.92], [-0.106, 9.56, 21.919], [-3.835, 13.358, 21.832], [1.799, 15.446, 21.838], [3.647, 13.402, 21.972], [-0.106, 17.246, 22.104], [-0.014, 15.285, 23.798], [1.787, 13.386, 23.726], [3.603, 11.464, 23.822], [-1.867, 13.391, 23.723], [-0.034, 11.49, 23.743], [1.802, 9.537, 23.756], [-3.745, 11.523, 23.809], [-1.927, 9.583, 23.755], [-0.054, 7.667, 23.826], [-0.052, 13.402, 25.677], [1.803, 11.484, 25.677], [-1.906, 15.321, 25.677], [-1.906, 11.484, 25.677], [-0.052, 9.566, 25.677], [-3.761, 13.402, 25.677], [1.803, 15.321, 25.677], [3.658, 13.402, 25.677], [-0.052, 17.239, 25.677], [-0.052, 15.321, 27.571], [1.803, 13.402, 27.571], [3.658, 11.484, 27.571], [-1.906, 13.402, 27.571], [-0.052, 11.484, 27.571], [1.803, 9.565, 27.571], [-3.761, 11.484, 27.571], [-1.906, 9.565, 27.571], [-0.052, 7.647, 27.571]]}, "run_times": ["search of a film's placings with PET-MAD (116 atoms): 75 s on 16 vCPUs (AMD EPYC).", "r²SCAN+rVV10 relaxation of a slab, 5 runs (36 to 116 atoms): 31 to 549 s each on 16 vCPUs (AMD EPYC).", "r²SCAN+rVV10 levels of a slab (116 atoms): 110 s on 16 vCPUs (AMD EPYC)."]}